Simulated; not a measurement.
{"formula": "HfZrCu", "space_group": "Cmcm", "property": "electric field gradients and quadrupole couplings", "method": {"name": "r²SCAN", "program": "dft", "known_error": "In our tests on 74 crystals, 83 quadrupole couplings of various elements lay typically 10% from the measured ones, and within 25% four times in five, though small ones can be far off."}, "notes": ["The gradients are for atoms at rest. Vzz is the tensor's principal value of largest size. A coupling is the size of eQVzz/h, for the isotope's tabulated quadrupole moment Q (Stone, IAEA, INDC(NDS)-0833, 2021).", "Spin–orbit coupling is left out, which can move the gradients at and beside Hf. In our tests it moved some heavy elements' by next to nothing, and Bi's in Bi₂Se₃ by over half."], "caution": "Some of these results are doubtful; see the notes after them.", "values": {"sites": {"Hf": {"Vzz_1e21_V_per_m2": 1.43, "asymmetry": 0.99, "isotope": "177Hf", "quadrupole_coupling_size_MHz": 116, "highest_NQR_line_MHz": 22.3}, "Zr": {"Vzz_1e21_V_per_m2": -0.83, "asymmetry": 0.81, "isotope": "91Zr", "quadrupole_coupling_size_MHz": 3.54, "highest_NQR_line_MHz": 0.967}, "Cu": {"Vzz_1e21_V_per_m2": -3.63, "asymmetry": 0.0, "Vzz_axis": "along b", "isotope": "63Cu", "quadrupole_coupling_size_MHz": 19.3, "highest_NQR_line_MHz": 9.66}}}, "structure": {"cell": {"a": 4.511, "b": 11.164, "c": 4.509}, "sites": [["Hf", "4c", 0, 0.0943, 0.25], ["Zr", "4c", 0, 0.4041, 0.25], ["Cu", "4c", 0, 0.7499, 0.25]], "relaxed_in": "r²SCAN", "starting_structure": "a calculated one from the Alexandria database"}, "ground_state": {"method": "r²SCAN", "program": "dft", "energy_above_hull_meV_per_atom": 6, "magnetic_order": "none"}, "notes_on_the_results": {"notes": ["By Löwdin's projections, Cu's d orbitals hold 9.67 electrons, and dxy + dx²−y² − (dxz + dyz)/2 − dz² is −0.02, with z along the axis of Vzz. These counts move charge from anions to cations, so they compare only between sites with like neighbours, and to about 0.03 electron. A positive imbalance makes Vzz more positive, but uneven p orbitals, which aren't counted, often outweigh it.", "At Hf and Zr, a coarser mesh of k-points may change the gradient by up to a quarter, or by 0.04 × 10²¹ V/m² where it is small.", "Where the asymmetry is near 1, Vzz's sign and axis say little.", "The remaining notes are on the crystal's structure and ground state.", "The crystal lies 6 meV per atom above another structure of this formula, one from OQMD in space group I4mm."]}, "run_times": {"this_property": ["r²SCAN single point with electric field gradients (6 atoms, 3,600 k-points): 39 s on 16 vCPUs (Intel Xeon).", "r²SCAN single point with electric field gradients (6 atoms, 1,600 k-points): 67 s on 4 vCPUs (Intel Xeon).", "r²SCAN single point (6 atoms, 864 k-points): 54 s on 4 vCPUs (Intel Xeon).", "Together these used 18 vCPU-minutes."]}}